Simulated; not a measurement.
{"formula": "Cs2TlAs", "space_group": "Amm2", "property": "refractive index and optical absorption", "method": {"name": "r²SCAN+rVV10 by independent particles, moved to HSE06's gap, without excitons, local fields, phonons or spin–orbit coupling", "program": "dft", "known_error": "In our tests on 54 crystals with direct gaps over 1.2 eV, it missed the refractive index measured below the gap by 3% on average, while Abbe numbers were about a quarter too high, and absorption near the edge was often only half the measured."}, "notes": ["If p, d or f levels of Tl form a band edge, spin–orbit coupling mixes them, which can brighten a weak or forbidden transition, though not one that parity forbids, and can shrink the spread between polarisations.", "Coordinates of k are in the reciprocal axes of the conventional cell."], "caution": "Some of these results are doubtful; see the notes after them.", "structure": {"cell": {"a": 4.412, "b": 5.622, "c": 13.786}, "sites": [["Cs", "2a", 0, 0, 0], ["Cs", "2b", 0.5, 0, 0.3015], ["Tl", "2a", 0, 0, 0.7016], ["As", "2b", 0.5, 0, 0.5784]], "relaxed_in": "r²SCAN+rVV10", "starting_structure": "a calculated one from the Alexandria database"}, "values": {"refractive_index_at_long_wavelengths": 3.0, "electronic_permittivity": 9.01, "refractive_index_at_589_nm": 2.93, "refractive_index_at_589_nm_by_polarisation": {"along a": 3.33, "along b": 2.44, "along c": 3.02}, "birefringence_at_long_wavelengths": 0.929, "birefringence_at_589_nm": 0.887, "abbe_number": null, "onset_of_direct_absorption_at_1_per_μm_eV": 0.7, "onset_above_band_gap_eV": 0.02, "onset_of_direct_absorption_at_10_per_μm_eV": 1.4, "direct_absorption_at_589_nm_per_μm": 21, "efficiency_of_an_ideal_solar_cell_0.5_μm_thick_by_direct_absorption_percent": 22.4}, "ground_state": {"method": "r²SCAN+rVV10", "program": "dft", "energy_above_hull_meV_per_atom": 40, "magnetic_order": "none"}, "notes_on_the_results": {"notes": ["Every transition is moved up by 0.24 eV, which makes the least direct gap 0.69 eV, as in HSE06. That is also its band gap, to within 0.02 eV.", "The transition across r²SCAN+rVV10's least direct gap, at a point near k = (0, 0.54, 0), is weak: its Kane energy 2|p|²/m is 0.25 eV, as a mean over polarisations (0.00 along a, 0.29 along b and 0.44 along c). The first transition at that point whose mean Kane energy is 1 eV or more lies 1.67 eV higher.", "Some polarisation reaches 1 per μm at 0.69 eV, and at 0.79 eV all of them do, a spread of 0.10 eV. By axis, it is first reached at 0.79 eV along a, 0.69 eV along b and 0.69 eV along c.", "Up to 8 eV, the mean ε₂, smoothed by 0.1 eV, has 5 peaks, of which the lowest in energy and the most prominent are 2.9 at 0.9 eV, 7.9 at 2.5 eV, 7.9 at 3.9 eV and 4.6 at 7.1 eV.", "Light of 589 nm lies above the direct gap, so the index there is the real part of a complex one, which we haven't tested and which can change fast with the wavelength. The mean index doesn't rise from 656 nm to 486, where it is 2.96 and 2.77, so it has no Abbe number.", "Sunlight (AM1.5G) offers 61.0 mA/cm² above the band gap of 0.68 eV, of which a film 500 nm thick on a mirror, with no reflection at its front, absorbs 59.5. With only the radiative loss of a perfect absorber with that gap, a film's efficiency would be 22.4%.", "Spin–orbit coupling, which is left out, narrows the least direct gap by 0.07 eV, and may move the onsets by as much.", "The onsets share the error of HSE06's gap. In our tests on 27 semiconductors to which it gave under 1 eV, HSE06 missed the measured gap by 0.2 eV on average.", "The remaining notes are on the crystal's structure and ground state.", "The crystal lies 40 meV per atom above another structure of this formula, one built by analogy with a form of Na₂TlAs, in space group P2_1/m.", "In r²SCAN+rVV10, a gap as narrow as this crystal's is often half the real one, or less."]}, "run_times": {"this_property": ["HSE06 single point with band energies (4 atoms, 90 k-points, bands at 9 k-points): 11 s on 16 vCPUs (AMD EPYC).", "r²SCAN+rVV10 single point with independent-particle optics (4 atoms, 200 k-points, 100-point k-mesh for the optics, 52 bands, k·p interpolation between the k-points): 23 s on 4 vCPUs (Intel Xeon).", "r²SCAN+rVV10 single point with independent-particle optics (4 atoms, 200 k-points, 1 k-point for the optics, 7 empty bands): 24 s on 4 vCPUs (Intel Xeon).", "Together these used 6.1 vCPU-minutes."]}}